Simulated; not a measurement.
{"film": "amorphous Ga–Zn oxide (Ga:Zn = 1:2)", "defect": "one added H", "method": "Plane-wave PAW DFT in VASP 6.6.1, with the potentials In_d, Ga_d_GW, Zn, O and H, at 450 eV, in a periodic amorphous cell of about 72 metal atoms, made self-consistent at the one k-point (¼, ¼, ¼). Each run begins with a rough one in PBEsol, which in a charged cell gives a BRMIX warning, as it starts from neutral atoms. Every run is a single point at a structure that r²SCAN relaxed in our DFT code, in a cell that a learned potential had quenched. A defect's structure is a minimum from a search about one site. It needn't be the lowest there, nor its charge the stable one. The cell has one defect for about 100 O, and a uniform background cancels any charge. Its O are matched to the perfect film's by the least movement, which also names any vacant site, and a distance from the defect is from the nearest of that site and its H. r²SCAN and LAK are meta-GGAs, and HSE06 is a screened hybrid. A quadrupole coupling, as NMR sees it, is C_Q = eQV_zz/h, where V_zz is the largest principal value in size of the electric field gradient at the nucleus, with the atoms at rest and no spin. η is that tensor's asymmetry, from 0 to 1, and near 1 the sign of C_Q means little. Q is 2.85783 for ²H, −25.58 for ¹⁷O, 772 for ¹¹⁵In, 107 for ⁷¹Ga and 122 for ⁶⁷Zn, in mb (Pyykkö, Mol. Phys. 116, 1328, 2018), the last good to 8%. The cores are frozen, so their polarisation is left out. The atoms described are any H, any hydroxyl's O, the nearest metal to any H on metal and, where electrons are trapped, the nearby metal or pair of metals whose spheres gain most s electrons in r²SCAN. Beside an H, those must also match the metals that hold the electrons in our DFT code. If that leaves no O or no metal, the most changed one is added, which is that within 4 Å whose 1s level the defect moves most, up or down. In, Ga and Zn count as bonded to O within 2.65, 2.35 and 2.5 Å, and to H within 2.45, 2.2 and 2.25, and H to O within 1.3.", "film's_making": "The film is modelled by 7 cubic, periodic and stoichiometric cells of 156 atoms, with no surface and no hydrogen of their own. A learned potential cooled each from a melt, at 30 K/ps from 1,900 to 700 K, at no pressure. Most compositions were cooled more slowly, but those like this one then tend to crystallise. 1 more of this film's cells was dropped for beginning to crystallise. r²SCAN relaxed the cells to zero pressure, though a cube keeps a shear stress of about 1 GPa, and aged them: it put a vacancy (neutral, and +2) or a proton at each O, or a hydride beside each metal atom, relaxed, undid that and relaxed again, and kept any form that was over 0.04 eV lower with no O–O or metal–metal bond. A wider search can still find lower ones. A sputtered or ALD film isn't made so, and its structure may differ.", "known_errors": "Against PySCF's r²SCAN with all electrons in 11 small molecules, the gradients at In, Ga and Zn were on average 10 to 12% too small with the usual potentials, and 2 to 4% with semicore ones, which free the next s and p shells. With either they were about 4% too small at O, and 3% too large at H. In four cells of amorphous InGaZnO₄, semicore potentials raised In's by 10%, Ga's by 9% and Zn's by 4%. No value here is corrected for that. In five defects' cells with the usual potentials, a cutoff of 600 eV or four k-points moved an element's in r²SCAN by under 1% on average. No larger cell was tried, and no second code has repeated a film.", "lab_check": "Against seven measured couplings of Zn, Ga and O in crystalline oxides and hydroxides, r²SCAN's median miss was 20%, which misses our bar of 15%, LAK's 20% and HSE06's 18%. r²SCAN's were 20 to 26% too small at three Ga, 43% at the one Zn, and up to 17% too large at three O. With semicore potentials, which we tried afterwards, its median miss was 18%. We found none at In or H, or in a film.", "series": "Quadrupole couplings: added H atoms in amorphous Ga–Zn oxide (Ga:Zn = 1:2)", "cell": {"name": "cell 6, site 126", "atoms_with_no_defect": "Ga24 Zn48 O84", "side_Å": 12.54, "film's_density_g/cm³": 5.14}, "charge": "−1", "hydrogen_is": "H on metal", "atoms_within_4_Å_of_the_defect_or_described_below,_by_their_numbers_in_this_cell,_xyz_in_Å": "H 156: 0.00 0.00 0.00; Zn 68: 0.01 -0.98 1.27; Zn 59: 1.28 0.69 -0.71; O 120: -1.36 1.35 -1.89; O 126: 0.93 2.61 -0.58; O 81: -1.72 -1.86 1.48; O 111: 1.92 -0.31 -2.25; Ga 2: -2.81 0.62 -0.99; O 133: 1.54 -1.98 1.76; O 109: -2.82 0.93 0.81; O 84: 0.11 0.04 3.08; O 113: 0.29 -2.95 -1.69; O 149: -2.94 -1.24 -1.31; Zn 31: -1.52 -2.28 -2.24; Zn 62: -0.83 3.17 -1.39; Ga 6: 1.06 -1.75 -2.92; Zn 63: 0.36 3.32 1.29; O 101: 3.23 1.49 -0.52; Zn 52: -3.03 -0.50 2.10; Zn 57: 1.92 0.73 3.11; Zn 30: -0.95 0.66 -3.61; O 116: 1.94 2.50 2.16; O 89: -0.61 -1.24 -3.68; Zn 25: -2.52 2.77 1.41", "about_this_form": ["This form came from a search for H on metal, which usually isn't the lowest at this charge: in r²SCAN a hydroxyl beside a metal–metal bond is often lower.", "The film doesn't go back once this defect is undone, so its changes include a lasting rearrangement."], "nuclei": [{"nucleus": "²H of atom 156", "is": "an H on metal", "neighbours_(and_how_many_O_each_metal_has)": "Zn at 1.61 Å (3 O), Zn at 1.62 Å (3 O); nearest O at 2.69 and 2.83 Å", "C_Q_MHz": {"r²SCAN": 0.083, "LAK": 0.085, "HSE06": 0.085}, "η": {"r²SCAN": 0.33, "LAK": 0.33, "HSE06": 0.33}}, {"nucleus": "¹⁷O of atom 133", "is": "the most changed O within 4 Å", "neighbours_(and_how_many_O_each_metal_has)": "Zn at 1.89 Å (3 O), Zn at 1.95 Å (5 O), Zn at 1.98 Å (5 O)", "from_the_defect_Å": 3.06, "in_the_perfect_film": "Zn at 1.87 Å (4 O), Zn at 1.92 Å (4 O), Zn at 2.03 Å (5 O), Zn at 2.32 Å (5 O)", "moved_from_there_Å": 1.48, "in_the_perfect_film_in_r²SCAN": {"C_Q_MHz": 3.86, "η": 0.39}, "C_Q_MHz": {"r²SCAN": 2.96, "LAK": 2.71, "HSE06": 3.11}, "η": {"r²SCAN": 0.46, "LAK": 0.52, "HSE06": 0.42}}, {"nucleus": "⁶⁷Zn of atom 68", "is": "the nearest metal to an H on metal", "neighbours": "O at 1.89, 1.95 and 2.09 Å; H at 1.61 Å; nearest metal Zn at 2.89 Å", "from_the_defect_Å": 1.61, "in_the_perfect_film": "O at 1.87, 1.89, 2.07 and 2.20 Å; nearest metal Zn at 2.77 Å", "moved_from_there_Å": 0.44, "in_the_perfect_film_in_r²SCAN": {"C_Q_MHz": -40.0, "η": 0.9}, "C_Q_MHz": {"r²SCAN": 23.0, "LAK": 23.4, "HSE06": 24.0}, "η": {"r²SCAN": 0.53, "LAK": 0.51, "HSE06": 0.52}}], "other_atoms_within_4_Å": {"columns": "the atom (and its neighbours), its distance from the defect in Å, C_Q in MHz in the perfect film in r²SCAN, the same here in r²SCAN, LAK and HSE06, and η here in r²SCAN", "rows": ["Zn 59 (3 O and 1 H, was 4 O) 1.62 27.2 33.5 34.3 34.3 0.20", "O 120 (GaZn2) 2.69 4.60 4.83 4.60 4.90 0.18", "O 126 (GaZn3) 2.83 3.19 3.03 3.00 3.09 0.78", "O 81 (Zn4) 2.93 -1.82 -1.51 -1.40 -1.57 0.35", "O 111 (GaZn2) 2.97 4.84 4.32 3.96 4.52 0.56", "Ga 2 (4 O) 3.05 -11.2 -11.7 -11.6 -12.3 0.30", "O 109 (GaZn2) 3.08 4.69 4.65 4.31 4.83 0.52", "O 84 (GaZn3) 3.09 -2.82 -2.58 -2.47 -2.72 0.15", "O 113 (GaZn3, was GaZn2) 3.41 5.01 5.37 5.01 5.56 0.65", "O 149 (GaZn3) 3.45 -2.33 -2.52 -2.35 -2.67 0.44", "Zn 31 (4 O) 3.54 -17.2 -16.6 -16.9 -17.3 0.92", "Zn 62 (4 O) 3.56 17.4 18.0 18.5 18.6 0.03", "Ga 6 (4 O) 3.57 -16.0 -15.4 -15.5 -16.0 0.85", "Zn 63 (5 O) 3.58 -22.0 -14.3 -14.6 -14.6 0.53", "O 101 (GaZn3) 3.60 -2.77 -2.72 -2.63 -2.80 0.49", "Zn 52 (4 O) 3.72 15.6 16.2 16.4 16.7 0.79", "Zn 57 (4 O, was 5 O) 3.73 -22.5 -17.5 -17.8 -18.1 0.13", "Zn 30 (4 O) 3.79 23.5 22.7 23.1 23.2 0.43", "O 116 (Zn4) 3.83 -0.87 1.05 0.91 1.13 0.88", "O 89 (GaZn3) 3.93 1.61 -1.68 -1.61 -1.78 0.76", "Zn 25 (5 O) 4.00 15.4 18.3 18.7 18.5 0.64"]}, "run_times": ["r²SCAN ground state, with core levels and field gradients, in VASP, 2 runs (156 to 157 atoms): 464 to 522 s each on 16 vCPUs (AMD EPYC, Intel Xeon).", "LAK ground state, with core levels and field gradients, in VASP (157 atoms): 534 s on 16 vCPUs (Intel Xeon).", "HSE06 ground state, with core levels and field gradients, in VASP (157 atoms): 2,453 s on 16 vCPUs (Intel Xeon)."]}